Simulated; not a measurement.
{"formula": "Tl3Sr2BiO8", "space_group": "R3m", "property": "spin–orbit splittings at the band edges", "method": {"name": "r²SCAN with spin–orbit coupling", "program": "dft", "known_error": "In our tests on 11 semiconductors with no atom heavier than tellurium, r²SCAN's split-off energies were typically 5% under the measured ones (in Carrier and Wei, arXiv:cond-mat/0403409), while its gaps are usually too narrow, and its spin splittings have had only one test against measurement (Sakano et al., arXiv:1205.3005)."}, "notes": ["The bands, and so the gap, were made self-consistent with spin–orbit coupling, with no atom moved.", "Coordinates of k are in the reciprocal axes of the conventional cell.", "The remaining notes are on the crystal's structure and ground state.", "The gap in r²SCAN is typically 20 to 30% too narrow, by our tests."], "structure": {"cell": {"a": 6.846, "c": 17.721}, "sites": [["Tl", "9b", 0.1623, 0.8377, 0], ["Sr", "3a", 0, 0, 0.1669], ["Sr", "3a", 0, 0, 0.7882], ["Bi", "3a", 0, 0, 0.5433], ["O", "3a", 0, 0, 0.3872], ["O", "3a", 0, 0, 0.9294], ["O", "9b", 0.1676, 0.8324, 0.2575], ["O", "9b", 0.1827, 0.8173, 0.7376]], "relaxed_in": "r²SCAN", "starting_structure": "a calculated one from the Alexandria database"}, "values": {"r²SCAN_gap_without_the_coupling_eV": 1.74, "r²SCAN_gap_with_the_coupling_eV": 1.67, "valence_top_at": "near k = (0.2, 0.2, 1.5)", "conduction_bottom_at": "near k = (0.03, 0.01, 1.49)", "valence_spin_splitting_meV": 16, "conduction_spin_splitting_meV": 33, "conduction_spin_splitting_coefficient_α_eV_Å": 0.42}, "ground_state": {"method": "r²SCAN", "program": "dft", "energy_above_hull_meV_per_atom": 89, "magnetic_order": "none"}, "notes_on_the_results": {"notes": ["Without the coupling, neither edge is a threefold level that lies clear of the other bands, so no split-off energy is given.", "Spins at the valence edge: the band's two branches lie 16 meV apart. The edge is a valley away from the k-points at which time reversal makes them meet, so it has no linear coefficient. Of such points the band comes nearest to the edge at the zone-boundary point k = (0, 0.5, 1), 50 meV lower, near which its branches part by 2αk, with α of 0.25 eV Å roughly along [1 3 2], 0.06 along [1 0 0], and next to nothing at right angles to both.", "Spins at the conduction edge: the band's two branches lie 33 meV apart. The edge lies 0.039 Å⁻¹ from the zone-boundary point k = (0, 0, 1.5), where time reversal makes them meet, and 8.1 meV lower than the band there. Near that point they part by 2αk, with a linear coefficient α of 0.42 eV Å across [0 0 1] and next to nothing along it. The spins circle round the point at right angles to k, in Rashba's pattern. Their component along any one axis makes up at most 50% of their squared length, with each direction of k weighted by its splitting squared. Rashba's pattern makes up 100% of the spins' squared length, with the same weights."]}, "run_times": {"this_property": ["r²SCAN+SOC single point with band energies (14 atoms, 50 k-points, with a search for the band edges over many further k-points): 48 s on 16 vCPUs (Intel Xeon)."]}}